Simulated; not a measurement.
{"formula": "Cs2MnP2O7", "space_group": "Pnma", "property": "electronic permittivity and Born charges", "method": {"name": "HSE06 perturbation theory, with the ions held, on the structure from r²SCAN+U (U = 1.7 eV on Mn), in its magnetic order and averaged over that order's domains", "program": "dft", "known_error": "In our tests of HSE06 on 15 magnetic insulators, beside four in which it gave no value or didn't finish, the electronic permittivity was typically 6% from the measured one, and no crystal's mean error was much over 10%, except in two compounds of Eu, whose values were 20 and 51% too high."}, "notes": ["The indices and the reflectance, at normal incidence, hold well below the gap and above the vibrations, and the polarisability is by Clausius and Mossotti's relation. A single permittivity is a mean over directions, and the single index and the reflectance follow from the mean electronic permittivity. The principal indices are listed lowest first, and the birefringence is their spread.", "Tensors have x along a and y in the plane of a and b, and a Born tensor is that of the atom at its site's listed position, with a row for each direction of the field. An element's sites are numbered in the structure's order.", "The structure's stability wasn't tested in HSE06.", "The remaining notes are on the crystal's structure and ground state.", "In our tests on oxides of divalent Mn or Ni, the gap in r²SCAN with a U was mostly too narrow, by up to 1.8 eV.", "r²SCAN+U can choose the wrong magnetic order, or give one to a crystal that really has none."], "structure": {"cell": {"a": 16.363, "b": 5.412, "c": 9.879}, "sites": [["Cs", "4c", 0.0801, 0.25, 0.1531], ["Cs", "4c", 0.3867, 0.25, 0.0275], ["Mn", "4c", 0.3134, 0.25, 0.3896], ["P", "4c", 0.0847, 0.25, 0.7727], ["P", "4c", 0.2593, 0.25, 0.7267], ["O", "4c", 0.0141, 0.25, 0.6754], ["O", "4c", 0.1656, 0.25, 0.6719], ["O", "4c", 0.3102, 0.25, 0.5983], ["O", "8d", 0.0922, 0.0157, 0.8571], ["O", "8d", 0.229, 0.5164, 0.3102]], "relaxed_in": "r²SCAN+U (U = 1.7 eV on Mn)", "starting_structure": "a calculated one from the Materials Cloud three-dimensional crystals database, as copied in the data set Massive Atomic Diversity"}, "values": {"electronic_permittivity": 2.43, "refractive_index": 1.56, "principal_refractive_indices": [1.552, 1.557, 1.568], "birefringence": 0.015, "reflectance_below_the_gap": 0.048, "electronic_polarisability_Å3_per_formula_unit": 16.9, "electronic_permittivity_tensor": [[2.41, 0, 0], [0, 2.46, 0], [0, 0, 2.42]], "born_charges_e": [{"site": "Cs1", "mean": 1.34, "tensor": [[1.5, 0, 0.01], [0, 1.32, 0], [-0.02, 0, 1.2]]}, {"site": "Cs2", "mean": 1.35, "tensor": [[1.3, 0, -0.04], [0, 1.25, 0], [0.02, 0, 1.5]]}, {"site": "Mn", "mean": 2.31, "tensor": [[2.04, 0, -0.07], [0, 2.71, 0], [0.08, 0, 2.19]]}, {"site": "P1", "mean": 3.21, "tensor": [[3.27, 0, 0.06], [0, 3.49, 0], [0.15, 0, 2.88]]}, {"site": "P2", "mean": 3.33, "tensor": [[3.3, 0, -0.14], [0, 3.36, 0], [-0.57, 0, 3.32]]}, {"site": "O1", "mean": -1.58, "tensor": [[-1.93, 0, -0.71], [0, -1.28, 0], [-0.52, 0, -1.54]]}, {"site": "O2", "mean": -1.71, "tensor": [[-2.71, 0, 0.19], [0, -1.13, 0], [0.32, 0, -1.28]]}, {"site": "O3", "mean": -1.7, "tensor": [[-1.38, 0, 0.71], [0, -1.18, 0], [0.62, 0, -2.55]]}, {"site": "O4", "mean": -1.64, "tensor": [[-1.36, 0.18, -0.06], [0.3, -2.16, 0.46], [-0.09, 0.44, -1.4]]}, {"site": "O5", "mean": -1.64, "tensor": [[-1.34, 0.03, 0], [0.14, -2.11, 0.53], [-0.09, 0.51, -1.46]]}]}, "ground_state": {"method": "r²SCAN+U", "program": "dft", "energy_above_hull_meV_per_atom": 0, "magnetic_order": "antiferromagnetic"}, "run_times": {"this_property": ["HSE06 single point (96 atoms, 2 k-points, spin-polarised): 4.2 min on 16 vCPUs (Intel Xeon).", "HSE06 DFPT permittivity and Born charges with their ground state (96 atoms, 2 k-points, further k-points of its own for the field's response, spin-polarised): 39 min on 32 vCPUs (Intel Xeon).", "Together these used 22 vCPU-hours."]}}